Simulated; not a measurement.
{"formula": "VF4", "space_group": "C2/c", "property": "refractive index and optical absorption", "method": {"name": "r²SCAN+U+rVV10 by independent particles, moved to HSE06's gap, without excitons, local fields, phonons or spin–orbit coupling", "program": "dft", "known_error": "We have no test on magnets, and in our tests on 54 other crystals with direct gaps over 1.2 eV, it missed the refractive index measured below the gap by 3% on average."}, "notes": ["The onsets share the error of HSE06's gap. In our tests on 44 magnetic insulators of 3d metals, HSE06 missed the measured gap, mostly an edge of absorption, by 0.7 eV on average, and was usually too wide.", "Coordinates of k are in the reciprocal axes of the conventional cell.", "The remaining notes are on the crystal's structure and ground state.", "In our tests on five chlorides and bromides, the gap in r²SCAN with a U was up to 1.5 eV too narrow. We have tested no fluoride, whose gap may be several eV too narrow.", "r²SCAN+U+rVV10 can choose the wrong magnetic order, or give one to a crystal that really has none.", "A U can give moments to a compound with one d electron that really has none, as it does the metal SrVO₃, and VO₂, whose ions really pair."], "caution": "Some of these results are doubtful; see the notes after them.", "values": {"refractive_index_at_long_wavelengths": 1.65, "electronic_permittivity": 2.71, "refractive_index_at_589_nm": 1.67, "refractive_index_at_589_nm_by_polarisation": {"at 41° from c": 1.6, "along b": 1.65, "at 40° from a": 1.77}, "birefringence_at_long_wavelengths": 0.163, "birefringence_at_589_nm": 0.175, "abbe_number": 31, "onset_of_direct_absorption_at_1_per_μm_eV": 3.51, "onset_above_band_gap_eV": 0.37, "onset_of_direct_absorption_at_10_per_μm_eV": 3.61, "direct_absorption_at_589_nm_per_μm": 0, "efficiency_of_an_ideal_solar_cell_0.5_μm_thick_by_direct_absorption_percent": 1.8}, "structure": {"cell": {"a": 9.19, "b": 5.362, "c": 5.063, "beta": 90.91}, "sites": [["V", "4e", 0, 0.1629, 0.25], ["F", "8f", 0.1005, 0.1246, 0.5818], ["F", "8f", 0.1313, 0.3512, 0.1197]], "relaxed_in": "r²SCAN+U+rVV10 (U = 1 eV on V)", "starting_structure": "a calculated one from the Materials Project"}, "ground_state": {"method": "r²SCAN+U+rVV10", "program": "dft", "energy_above_hull_meV_per_atom": 55, "magnetic_order": "ferromagnetic", "kind_of_order_is_decided_in_this_method": false}, "notes_on_the_results": {"notes": ["Every transition is moved up by 1.85 eV, which makes the least direct gap 3.15 eV, as in HSE06. That is also its band gap, to within 0.02 eV.", "The transition across r²SCAN+U+rVV10's least direct gap, at a point near k = (1, 0.21, 0), is forbidden or nearly so: its Kane energy 2|p|²/m is under 0.01 eV. No transition at that point up to 3.0 eV higher has a mean Kane energy of 1 eV.", "Direct absorption that is under 1 per μm, but can still matter in a thick piece, begins at the least direct gap of 3.15 eV.", "Some polarisation reaches 1 per μm at 3.21 eV, and at 3.56 eV all of them do, a spread of 0.35 eV. The first polarisation lies at 27° from a and the last at 25° from a, 2° apart. In between, the strongest absorption falls back to 1.4 per μm, at 3.44 eV.", "Up to 10 eV, the mean ε₂, smoothed by 0.1 eV, has peaks of 0.52 at 3.6 eV and 3.0 at 7.6 eV.", "Sunlight (AM1.5G) offers 1.2 mA/cm² above the band gap of 3.13 eV, of which a film 500 nm thick on a mirror, with no reflection at its front, absorbs 0.7. With only the radiative loss of a perfect absorber with that gap, a film's efficiency would be 1.8%. That is as uncertain as the absorption near the edge.", "The shift exceeds the gap that it corrects, so the strength of the absorption near the edge is uncertain. Where that absorption is strong, the index is uncertain too, even at long wavelengths. In a magnet one shift for all transitions is crude, and those within an ion's own shell, which colour many such crystals, are missing. Local fields would lower the index and the absorption most for light polarised perpendicular to its chains.", "The remaining notes are on the crystal's structure and ground state.", "The crystal lies 55 meV per atom above another structure of this formula, a measured one (COD 1539645) in space group P2_1/c.", "The magnetic order is undecided, since the lowest states are too close to rank with confidence."]}, "run_times": {"this_property": ["HSE06 single point with band energies (10 atoms, 4×4×4 k-mesh, bands at 2 k-points, spin-polarised): 35 s on 16 vCPUs (Intel Xeon).", "r²SCAN+U+rVV10 single point with independent-particle optics (10 atoms, 300 k-points, 150-point k-mesh for the optics, 81 bands, k·p interpolation between the k-points, spin-polarised): 34 s on 16 vCPUs (Intel Xeon).", "r²SCAN+U+rVV10 single point with independent-particle optics (10 atoms, 300 k-points, 1 k-point for the optics, 24 empty bands, spin-polarised): 12 s on 16 vCPUs (AMD EPYC).", "Together these used 22 vCPU-minutes."]}}